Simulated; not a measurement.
{"material": "amorphous SiO₂/largely crystalline HfO₂ with an oxide layer of 75% Y and 25% Mo", "family": "dipole layers between amorphous silica and largely crystalline hafnia", "design": {"dopant": "Y", "codopant": "Mo", "share": 25}, "added_cations_1e14_per_cm2": {"Mo": 1.81, "Y": 5.44}, "method": "Learned potentials made this structure. NEP89 quenched the two films, and PET-MAD relaxed them, and then, with every mass set to 25 u, melted the middle of the stack at 5000 K, held it at 3200 K for 4.5 ps, cooled it to 1400 K in 9 ps and then to 100 K, and relaxed it. r²SCAN at 500 eV (PAW, Γ point, dipole correction) then relaxed it for up to 12 steps, towards 0.12 eV/Å. Atoms tagged 0 stayed where the potentials put them, and those tagged 2 moved as one body. The undoped stacks' and crystalline oxides' values were calculated beforehand in the DFT code, with the same PAW files. A threshold shift is the vacuum step of a blank, which is the same stack with a layer of HfO₂, less this stack's.", "check_against_measurements": "This method missed its check: for six elements, differences between mean shifts were 0.32 V off, where 0.25 was allowed and predicting no change gives 0.44. That supports a large change's direction, and not its size. The other quantities are unchecked. No measured shift was compared for Mo. Measured with Y alone, in other stacks: −0.14 V for 0.1 nm of its oxide, and −0.22 V for 0.7 nm (Zheng et al., IEEE Transactions on Electron Devices, 2022).", "limits": "There is no silicon channel, gate metal or fixed charge, and the layer was put at the interface by hand. The potentials have no explicit long-range electrostatics. PET-MAD's energies favour large dipoles more than r²SCAN's do, so it probably exaggerates differences between layers. The slab's free faces can set its gap. The melt's height is fixed by an assumed volume for each oxide, which the added thickness mostly repeats.", "note": "This is one small glass. Its step scatters from glass to glass by 0.6 to 1.2 V, depending on the layer, so only the mean of many is a prediction. A state's shares are as the DFT code divides it among the atoms, and another division would give other shares.", "zero_of_the_shifts": "The blank only adds HfO₂ to HfO₂, which should shift nothing, yet its vacuum step lies 0.26 ± 0.05 V from that of the stack with no layer, for an unknown cause. So the zero of these shifts is unsure by about that much, and those from the blank were mostly more negative than the measured ones.", "threshold_shift_of_all_cells_V": {"mean": -0.419, "standard_error": 0.08, "cells": 128, "mean_from_the_stack_with_no_layer": -0.154}, "r2SCAN": {"vacuum_step_hafnia_less_silica_eV": 0.151, "slab_gap_eV": 2.009, "highest_filled_state_shares": {"O": 0.95, "Si": 0.0, "Hf": 0.05, "Y": 0.0, "Mo": 0.0}, "lowest_empty_state_shares": {"O": 0.38, "Si": 0.01, "Hf": 0.02, "Y": 0.01, "Mo": 0.58}, "threshold_shift_V": -1.427, "largest_force_left_eV_per_angstrom": 0.101, "dopants": {"Mo": {"effective_coordination_number": 4.28, "oxygen_bond_angstrom": 1.805, "share_of_its_oxygens_on_Si": 0.22, "share_of_its_oxygens_on_Hf": 0.44}, "Y": {"effective_coordination_number": 4.96, "oxygen_bond_angstrom": 2.245, "share_of_its_oxygens_on_Si": 0.27, "share_of_its_oxygens_on_Hf": 0.69}}, "Si_O_Si_bridges": 39, "oxygens_on_one_Si": 18, "O_O_bonds": 0}, "structure_from_the_learned_potentials": {"cell_angstrom": [10.5, 10.5, 30.0], "elements": "O O O O O O Si O Si Si Si O O O O O Si Si Si O O O O O O Si Si Si O O O Si O O O O Si O O O O Si O O O O Si Si O O Si Si O O Si O O O O O Si Si Si Si O O O Si O O O Si O O Hf O O Hf Hf Hf O O O Hf O O O O Hf O O O Hf O O Hf O O O O Hf O Hf O O Hf O O O O O O Hf Hf Hf O Hf Hf O O O Hf Hf O Hf O O O Hf O Hf O O O O O O O O Hf Hf O O Hf O O Y O O O Y O O O O O O O O Mo Y Y Mo Y O O Y", "tags": "01000110010010111010110110011101111010000110111101110000110000011010101022221112112112212212212122211122122221112211111112221112121121212122221111111111111111111111111", "positions_angstrom": [[2.609, 7.785, 8.41], [7.227, 8.338, 12.022], [5.663, 5.964, 8.627], [4.306, 8.141, 6.462], [8.296, 1.01, 6.298], [4.769, 8.182, 11.068], [8.844, 2.846, 13.017], [8.242, 5.737, 7.622], [5.286, 4.387, 8.561], [3.991, 2.082, 17.967], [10.488, 8.053, 6.576], [6.395, 3.799, 7.551], [1.332, 5.752, 12.494], [2.153, 3.563, 5.842], [6.828, 5.703, 12.332], [1.474, 10.039, 9.15], [2.566, 10.48, 16.487], [8.825, 5.439, 6.135], [1.272, 8.434, 9.086], [3.838, 4.085, 7.899], [4.13, 1.467, 9.367], [3.543, 2.711, 19.441], [0.274, 1.742, 6.132], [7.639, 2.334, 12.07], [5.295, 9.833, 13.256], [6.728, 1.001, 6.628], [0.624, 3.317, 6.376], [4.748, 9.353, 14.852], [7.682, 6.788, 9.953], [10.14, 10.175, 10.945], [6.477, 1.127, 8.256], [5.395, 0.463, 9.288], [0.258, 4.791, 10.236], [5.959, 0.064, 10.851], [5.124, 3.795, 10.059], [6.797, 8.0, 7.646], [0.968, 3.502, 9.53], [1.538, 8.068, 6.058], [9.853, 0.628, 8.326], [2.889, 5.972, 6.386], [6.051, 10.086, 6.205], [10.484, 5.282, 11.777], [0.533, 2.033, 10.054], [4.785, 4.361, 5.482], [5.832, 5.561, 14.856], [4.166, 2.063, 11.82], [3.898, 2.717, 10.388], [0.206, 0.477, 9.691], [9.567, 6.902, 5.838], [9.352, 6.58, 11.909], [5.785, 9.134, 11.796], [7.712, 6.823, 11.57], [9.976, 4.324, 5.806], [4.895, 9.647, 8.526], [7.15, 6.618, 8.439], [6.222, 2.207, 5.645], [1.178, 7.71, 10.492], [2.526, 3.554, 10.092], [7.487, 4.775, 5.373], [0.604, 3.731, 7.93], [3.409, 4.463, 6.365], [5.507, 8.925, 7.208], [6.265, 3.812, 5.931], [5.613, 5.122, 13.321], [0.99, 10.397, 16.166], [0.049, 7.833, 8.227], [9.787, 3.982, 12.416], [2.859, 7.511, 6.826], [3.057, 7.554, 19.828], [9.984, 9.557, 6.227], [7.243, 0.701, 14.229], [9.77, 0.587, 6.719], [8.779, 3.661, 22.613], [1.786, 8.912, 22.62], [7.03, 10.326, 23.099], [3.53, 1.266, 24.627], [10.377, 7.63, 20.616], [7.06, 8.986, 17.606], [5.461, 0.315, 20.19], [5.281, 2.413, 24.201], [8.21, 3.65, 14.353], [5.113, 1.006, 18.306], [3.535, 8.957, 24.579], [8.938, 9.168, 20.351], [5.394, 4.826, 18.725], [1.783, 6.19, 22.811], [7.032, 6.517, 24.623], [9.142, 1.455, 16.218], [7.031, 5.076, 23.097], [1.782, 3.662, 22.616], [3.622, 10.423, 20.898], [5.284, 3.659, 22.614], [3.531, 10.325, 23.102], [8.879, 4.816, 19.077], [8.781, 8.91, 22.617], [4.101, 7.88, 18.303], [0.033, 6.517, 24.625], [5.28, 0.939, 22.813], [7.032, 1.267, 24.623], [9.657, 1.578, 13.595], [1.758, 3.538, 20.381], [4.448, 3.193, 16.897], [8.78, 2.414, 24.198], [3.533, 3.708, 24.573], [1.479, 4.731, 18.788], [1.784, 7.661, 24.203], [1.782, 0.94, 22.812], [0.031, 1.268, 24.625], [3.533, 6.515, 24.623], [6.438, 2.242, 20.373], [5.856, 9.417, 16.015], [3.425, 4.673, 21.028], [0.032, 10.327, 23.101], [3.532, 5.076, 23.097], [7.151, 5.817, 18.887], [0.134, 4.68, 21.021], [5.175, 3.834, 20.462], [2.776, 6.612, 14.083], [6.92, 4.981, 20.821], [3.403, 6.203, 17.414], [2.95, 9.218, 17.435], [5.282, 7.662, 24.199], [1.782, 2.413, 24.201], [0.031, 8.958, 24.576], [1.627, 5.402, 16.784], [0.238, 9.338, 18.573], [2.626, 1.355, 17.388], [8.782, 0.937, 22.811], [10.428, 6.035, 19.502], [5.28, 8.911, 22.614], [5.904, 1.71, 12.765], [8.128, 7.62, 18.977], [5.282, 6.188, 22.808], [10.292, 4.292, 16.259], [7.029, 8.959, 24.573], [10.398, 10.344, 20.995], [7.032, 3.71, 24.575], [9.892, 9.496, 14.126], [0.029, 3.709, 24.572], [0.031, 5.077, 23.098], [8.782, 7.662, 24.202], [8.782, 6.189, 22.811], [1.275, 6.898, 15.36], [4.896, 5.095, 16.586], [2.353, 8.096, 12.753], [0.281, 6.665, 17.654], [0.041, 8.417, 16.418], [8.534, 9.406, 16.195], [4.198, 5.717, 12.718], [5.633, 3.498, 13.403], [1.729, 9.118, 20.363], [8.246, 10.335, 18.699], [8.856, 6.387, 15.228], [5.595, 9.107, 19.036], [4.129, 7.872, 14.818], [7.164, 10.088, 21.035], [3.581, 10.474, 15.195], [0.176, 2.323, 19.709], [7.379, 4.736, 16.984], [8.858, 0.342, 14.87], [10.259, 0.811, 18.093], [8.683, 3.103, 20.524], [8.668, 4.765, 15.721], [3.125, 6.866, 11.063], [3.064, 4.962, 15.35], [5.99, 7.017, 17.543], [0.27, 8.616, 12.293]]}, "structure_after_r2SCAN": {"cell_angstrom": [10.5, 10.5, 30.0], "elements": "O O O O O O Si O Si Si Si O O O O O Si Si Si O O O O O O Si Si Si O O O Si O O O O Si O O O O Si O O O O Si Si O O Si Si O O Si O O O O O Si Si Si Si O O O Si O O O Si O O Hf O O Hf Hf Hf O O O Hf O O O O Hf O O O Hf O O Hf O O O O Hf O Hf O O Hf O O O O O O Hf Hf Hf O Hf Hf O O O Hf Hf O Hf O O O Hf O Hf O O O O O O O O Hf Hf O O Hf O O Y O O O Y O O O O O O O O Mo Y Y Mo Y O O Y", "tags": "01000110010010111010110110011101111010000110111101110000110000011010101022221112112112212212212122211122122221112211111112221112121121212122221111111111111111111111111", "positions_angstrom": [[2.609, 7.785, 8.41], [7.326, 8.483, 11.989], [5.663, 5.964, 8.627], [4.306, 8.141, 6.462], [8.296, 1.01, 6.298], [4.89, 8.301, 11.051], [8.865, 3.087, 12.993], [8.242, 5.737, 7.622], [5.286, 4.387, 8.561], [4.019, 2.503, 17.857], [10.488, 8.053, 6.576], [6.395, 3.799, 7.551], [1.364, 5.972, 12.473], [2.153, 3.563, 5.842], [6.866, 5.85, 12.28], [1.473, 10.074, 9.103], [2.558, 10.94, 16.258], [8.825, 5.439, 6.135], [1.265, 8.468, 9.077], [3.838, 4.085, 7.899], [4.123, 1.459, 9.368], [3.494, 3.146, 19.302], [0.274, 1.742, 6.132], [7.663, 2.568, 12.036], [5.377, 9.998, 13.206], [6.728, 1.001, 6.628], [0.624, 3.317, 6.376], [4.751, 9.645, 14.782], [7.702, 6.864, 9.923], [10.174, 10.228, 10.949], [6.477, 1.127, 8.256], [5.399, 0.471, 9.284], [0.352, 4.886, 10.208], [6.044, 0.157, 10.801], [5.151, 3.772, 10.042], [6.797, 8.0, 7.646], [0.992, 3.541, 9.532], [1.538, 8.068, 6.058], [9.853, 0.628, 8.326], [2.889, 5.972, 6.386], [6.051, 10.086, 6.205], [10.552, 5.454, 11.723], [0.52, 2.08, 10.039], [4.785, 4.361, 5.482], [5.858, 5.832, 14.774], [4.203, 2.103, 11.83], [3.912, 2.713, 10.391], [0.216, 0.517, 9.686], [9.567, 6.902, 5.838], [9.4, 6.721, 11.835], [5.881, 9.278, 11.781], [7.765, 6.96, 11.535], [9.976, 4.324, 5.806], [4.895, 9.647, 8.526], [7.15, 6.618, 8.439], [6.222, 2.207, 5.645], [1.184, 7.788, 10.494], [2.546, 3.543, 10.083], [7.487, 4.775, 5.373], [0.604, 3.731, 7.93], [3.409, 4.463, 6.365], [5.507, 8.925, 7.208], [6.265, 3.812, 5.931], [5.63, 5.332, 13.267], [0.975, 10.943, 15.952], [0.049, 7.833, 8.227], [9.852, 4.176, 12.387], [2.859, 7.511, 6.826], [2.972, 8.05, 19.638], [9.984, 9.557, 6.227], [7.289, 0.938, 14.173], [9.77, 0.587, 6.719], [8.684, 4.12, 22.53], [1.691, 9.371, 22.537], [6.934, 10.785, 23.015], [3.434, 1.725, 24.544], [10.32, 8.079, 20.515], [7.053, 9.375, 17.546], [5.379, 0.735, 20.111], [5.186, 2.872, 24.118], [8.204, 3.891, 14.298], [5.119, 1.416, 18.225], [3.44, 9.416, 24.495], [8.824, 9.574, 20.344], [5.353, 5.249, 18.643], [1.687, 6.649, 22.727], [6.937, 6.976, 24.54], [9.062, 1.767, 16.165], [6.936, 5.535, 23.014], [1.687, 4.121, 22.533], [3.524, 10.898, 20.804], [5.189, 4.118, 22.531], [3.435, 10.784, 23.019], [8.824, 5.248, 19.008], [8.686, 9.369, 22.534], [4.039, 8.343, 18.13], [-0.062, 6.975, 24.542], [5.185, 1.398, 22.73], [6.936, 1.726, 24.54], [9.7, 1.824, 13.551], [1.693, 3.985, 20.311], [4.558, 3.598, 16.815], [8.685, 2.872, 24.115], [3.437, 4.167, 24.489], [1.42, 5.174, 18.71], [1.688, 8.12, 24.12], [1.686, 1.399, 22.729], [-0.064, 1.727, 24.542], [3.438, 6.974, 24.54], [6.352, 2.672, 20.312], [5.83, 9.789, 15.961], [3.348, 5.105, 20.931], [-0.064, 10.786, 23.018], [3.436, 5.535, 23.014], [7.097, 6.239, 18.818], [0.065, 5.132, 20.928], [5.107, 4.267, 20.384], [2.814, 6.872, 14.041], [6.842, 5.417, 20.746], [3.361, 6.61, 17.332], [2.866, 9.595, 17.13], [5.187, 8.121, 24.116], [1.686, 2.872, 24.118], [-0.065, 9.417, 24.493], [1.579, 5.794, 16.728], [0.375, 9.806, 18.416], [2.711, 1.785, 17.174], [8.686, 1.396, 22.727], [10.366, 6.482, 19.405], [5.184, 9.369, 22.531], [5.963, 1.92, 12.788], [8.063, 8.037, 18.946], [5.187, 6.647, 22.725], [10.266, 4.659, 16.186], [6.934, 9.418, 24.49], [10.282, 10.779, 20.882], [6.936, 4.169, 24.492], [9.94, 9.74, 14.093], [-0.067, 4.168, 24.489], [-0.064, 5.536, 23.015], [8.687, 8.121, 24.118], [8.687, 6.648, 22.728], [1.279, 7.261, 15.238], [4.89, 5.512, 16.536], [2.441, 8.324, 12.663], [0.212, 7.077, 17.54], [0.197, 8.877, 16.346], [8.589, 9.7, 16.167], [4.221, 5.923, 12.664], [5.614, 3.711, 13.361], [1.661, 9.572, 20.292], [8.232, 10.716, 18.636], [8.837, 6.654, 14.973], [5.534, 9.527, 18.933], [4.143, 8.156, 14.8], [7.069, 10.52, 20.954], [3.605, 10.83, 14.982], [0.122, 2.77, 19.627], [7.383, 5.172, 16.902], [8.916, 0.62, 14.828], [10.202, 1.225, 18.058], [8.62, 3.545, 20.453], [8.641, 5.097, 15.612], [3.198, 7.069, 11.02], [3.038, 5.277, 15.333], [5.957, 7.42, 17.447], [0.315, 8.717, 12.34]]}, "run_times": ["melt and quench of 2 cells with the learned potential PET-MAD, 64 runs (167 atoms): 3,238 to 5,527 s each on 4 vCPUs (AMD EPYC, Intel Xeon).", "r²SCAN relaxation, 128 runs (167 atoms): 131 to 953 s each on 16 vCPUs (AMD EPYC, Intel Xeon).", "HSE06 single point, 4 runs (167 atoms): 482 to 805 s each on 16 vCPUs (AMD EPYC, Intel Xeon)."]}